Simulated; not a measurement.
{"formula": "FeMoO4", "space_group": "C2", "property": "effective masses", "method": {"name": "r²SCAN+U without spin–orbit coupling or phonons, as the bare bands' conductivity masses, averaged over each edge's carriers at 300 K", "program": "The DFT code and BoltzTraP2 26.3.1"}, "notes": ["A carrier's mass is the harmonic mean over directions.", "The distance to the next band is the least at one k-point, among the states within 0.1 eV of the edge.", "The masses are averaged over magnetic domains.", "The moments are held in their order, which a real crystal may have lost at 300 K. Another order, even of nearly the same energy, can halve or double a heavy mass.", "Values are capped at 50 mₑ. A heavier mass is only rough, and the interpolation's noise can make it far too light.", "These masses can depend strongly on the U, and with the same U two codes differed by a quarter in one of our tests. Real carriers in such a crystal may hop as small polarons, which are left out.", "The remaining notes are on the crystal's structure and ground state.", "In our tests on oxides, the gap in r²SCAN with a U missed measured ones by 0.5 eV on average, and was about as often too wide as too narrow.", "r²SCAN+U can choose the wrong magnetic order, or give one to a crystal that really has none."], "caution": "Some of these results are doubtful; see the notes after them.", "structure": {"cell": {"a": 12.625, "b": 3.883, "c": 6.724, "beta": 107.64}, "sites": [["Fe", "4c", 0.199, 0, 0.308], ["Mo", "4c", 0.1024, 0.042, 0.7213], ["O", "4c", 0.0482, 0.987, 0.3642], ["O", "4c", 0.1132, 0.497, 0.6931], ["O", "4c", 0.1396, -0.0062, 0.9893], ["O", "4c", 0.2437, 0.9894, 0.6556]], "relaxed_in": "r²SCAN+U (U = 2.5 eV on Fe and 2.7 eV on Mo)", "starting_structure": "a calculated one from the Open Quantum Materials Database"}, "values": {"electron_mass_mₑ": 2.5, "electron_masses_by_direction_mₑ": {"along b": 0.99, "at 11° from the normal to the ab plane": 7.0, "at 11° from a": 30}, "electron_density_of_states_mass_mₑ": 5.4, "effective_density_of_conduction_states_at_300_K_per_cm3": 3.2e+20, "distance_to_the_next_conduction_band_of_its_spin_eV": 0.23, "hole_mass_mₑ": 45, "hole_masses_by_direction_mₑ": {"at 20° from the normal to the ab plane": 24, "at 3° from [10−1]": "over 50", "along b": "over 50"}, "hole_density_of_states_mass_mₑ": 19, "effective_density_of_valence_states_at_300_K_per_cm3": 2e+21, "distance_to_the_next_valence_band_of_its_spin_eV": 0.02}, "ground_state": {"method": "r²SCAN+U", "program": "dft", "energy_above_hull_meV_per_atom": 43, "magnetic_order": "antiferromagnetic"}, "notes_on_the_results": {"notes": ["Holes: 23.9 mₑ at 20° from the normal to the ab plane, 64 at 3° from [10−1] and 110 along b, with a harmonic mean of 45.2. Their density-of-states mass, with all bands and valleys, is 18.7 mₑ. At the edge's own wavevector, the next band of its spin lies 0.15 eV lower. Among the states within 0.1 eV of the edge, that vertical distance falls to about 0.02 eV.", "The magnetic cell is twice as large as the crystal's primitive cell. That folds the bands, so the next band can be the same one, brought from another wavevector.", "The remaining notes are on the crystal's structure and ground state.", "Another structure of this formula, one built by analogy with a form of MnMoO₄, in space group P2/c, lies 35 meV per atom below the crystal.", "Another structure of this formula, one from the Materials Project in space group P-1, lies 24 meV per atom below the crystal."], "on_the_method": {"known_error": "We have no test on magnets or on bands as narrow as its holes', whose masses depend strongly on the functional and the U, and whose real carriers often hop as small polarons."}}, "run_times": {"this_property": ["r²SCAN+U single point with band energies, 6 runs (24 atoms, 144 k-points, spin-polarised): from 54 s (bands at 1 k-point) to 4.7 min (bands at 320 k-points) on 16 vCPUs (Intel Xeon), summing to 17 min.", "BoltzTraP2, band interpolation and Boltzmann transport (24 atoms, 10 bands, 634 irreducible k-points): 16 s on 4 vCPUs (Intel Xeon).", "Together these used 4.7 vCPU-hours."]}}